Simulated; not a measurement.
{"formula": "CoCr2O4", "space_group": "Fd-3m", "property": "the electronic and static permittivities, Born charges and optical vibrations at Γ", "method": {"name": "the dielectric response, starting from the crystal as relaxed in r²SCAN+U (U = 2.3 eV on Co and 1 eV on Cr)", "program": "our DFT code", "run_in": "r²SCAN+U, with HSE06's ε∞", "as_run": ["Our DFT code calculated the vibrations at Γ and the Born charges in r²SCAN+U, from the forces and the Berry phases with atoms moved, for the relaxed crystal, in its magnetic order. Perturbation theory here doesn't take that functional with spin, so the electronic permittivity is HSE06's, on the same structure. In our tests HSE06's electronic permittivity was 5% below the measured one in MnO, and 7 to 25% below PBEsol+U's in four oxides."], "by_quantity": ["birefringence: HSE06, on the structure from r²SCAN+U, of the electrons alone, at long wavelengths; in size", "electronic permittivity: HSE06, on the structure from r²SCAN+U", "refractive index: HSE06, on the structure from r²SCAN+U, of the electrons alone, at long wavelengths"], "in_general": "Perturbation theory gives the electronic permittivity and, except in most magnets, the Born charges. Where it can't take the ground state's functional, another stands in. Harmonic vibrations give the ions' part. Against measurements, r²SCAN's electronic permittivity was typically 5% off (HSE06's 2%), at worst 31% high or 66% low, and the top frequency 3%. Across 120 crystals, r²SCAN's static permittivity was typically 4% off below 20, and 21% above. Our DFT code gives the electrons' response and force constants. A repeat uses VASP. Our own scripts take slopes where runs give only forces or Berry phases, impose symmetry and sum rules, find the modes, and apply Gonze and Lee's formulas."}, "notes": ["Our DFT code calculated the vibrations at Γ and the Born charges in r²SCAN+U, from the forces and the Berry phases with atoms moved, for the relaxed crystal, in its magnetic order. Perturbation theory here doesn't take that functional with spin, so the electronic permittivity is HSE06's, on the same structure. In our tests HSE06's electronic permittivity was 5% below the measured one in MnO, and 7 to 25% below PBEsol+U's in four oxides."], "values": {"electronic_permittivity": "4.7 (in HSE06, on the structure from r²SCAN+U)", "static_permittivity": 9.8, "refractive_index": "2.167 (in HSE06, on the structure from r²SCAN+U)", "birefringence": "0 (in HSE06, on the structure from r²SCAN+U)", "lowest_optical_vibration_at_Γ_in_cm⁻¹": "198 (in r²SCAN+U)", "highest_vibration_at_Γ_without_the_longitudinal_shift_in_cm⁻¹": "686 (in r²SCAN+U)", "highest_vibration_at_Γ_with_the_longitudinal_shift_in_cm⁻¹": 712}, "structure": {"origin_choice": 2, "cell": {"a": 8.351}, "sites": [["Co", "8a", 0.125, 0.125, 0.125], ["Cr", "16d", 0.5, 0.5, 0.5], ["O", "32e", 0.2619, 0.2619, 0.2619]], "relaxed_in": "r²SCAN+U (U = 2.3 eV on Co and 1 eV on Cr)", "starting_structure": "a measured one from the Crystallography Open Database"}, "notes_on_the_results": {"notes": ["Electronic permittivity ε∞, with the ions held: 4.70. Well below the gap and above the vibrations, the mean gives a refractive index of 2.167.", "Born charges in e, as means over directions: Co +2.37, Cr +3.15 (principal values +2.64, +2.64 and +4.18), O −2.17.", "Static permittivity, with the ions free and the cell held: 9.83. Of the 5.14 that the ions add to the mean, 3.49 comes from the vibration at 476 cm⁻¹ (kinetic energy 68% O and 32% Cr), 0.76 from that at 591 cm⁻¹ (80% O and 19% Cr) and 0.57 from that at 211 cm⁻¹ (60% Co, 28% Cr and 12% O). The polar vibrations' mean frequency, weighted by what each adds and taken over inverse squares, is 399 cm⁻¹.", "Optical vibrations at Γ, without the longitudinal shift, in cm⁻¹: 198 (×3), 203 (×3), 211* (×3), 326 (×2), 394* (×3), 428 (×3), 451 (×3), 454 (×2), 476* (×3), 488 (×2), 501, 510 (×3), 591* (×3), 599 (×3), 650, 686. Those marked * are infrared-active. The lowest one's kinetic energy is 94% Co, and the highest one's 100% O. With the field that a long polar wave brings, the highest frequency in any direction is 712 cm⁻¹, and that vibration's kinetic energy is 72% O and 25% Cr.", "For comparison, the crystal was relaxed again and calculated wholly in PBEsol, with a U of 3.32 eV on Co and 2.8 eV on Cr. Its volume there is 1.0% smaller. That gives a mean electronic permittivity of 6.08 and a static one of 11.2, with the lowest vibration at 192 cm⁻¹."]}, "run_times": {"this_calculation": ["Our DFT code, r²SCAN+U finite-difference Γ-point phonons with their ground state (14 atoms, 5×5×5 k-mesh, spin-polarised): 97 s on 16 vCPUs (Intel Xeon).", "Our DFT code, r²SCAN+U single point with Berry-phase polarisation, 5 runs (14 atoms, 5×5×5 k-mesh, spin-polarised): 91 s to 4.3 min each on 4 vCPUs (AMD EPYC), summing to 17 min.", "Our DFT code, HSE06 single point (14 atoms, 3×3×3 k-mesh, spin-polarised): 16 s on 16 vCPUs (AMD EPYC).", "Our DFT code, HSE06 DFPT permittivity and Born charges with their ground state (14 atoms, 3×3×3 k-mesh, spin-polarised): 98 s on 16 vCPUs (Intel Xeon).", "Our DFT code, PBEsol+U single point, 5 runs (14 atoms, spin-polarised): from 4 s (4×4×4 k-mesh, light settings) to 14 s (7×7×7 k-mesh) on 4 vCPUs (AMD EPYC), summing to 38 s.", "Our DFT code, PBEsol+U search for the lowest filling of the orbitals, 2 runs (14 atoms, 16 k-points, spin-polarised, light settings): 3 to 12 s each on 4 vCPUs (AMD EPYC).", "Our DFT code, PBEsol+U relaxation (14 atoms, 4×4×4 k-mesh, spin-polarised, 4 steps): 14 s on 4 vCPUs (AMD EPYC).", "Our DFT code, PBEsol+U single point with band energies, 4 runs (14 atoms, 7×7×7 k-mesh, spin-polarised): from 14 s (bands at 21 k-points) to 17 s (bands at 34 k-points) on 4 vCPUs (AMD EPYC), summing to 60 s.", "Our DFT code, PBEsol+U DFPT Γ-point phonons, permittivity and Born charges with their ground state (14 atoms, 5×5×5 k-mesh, spin-polarised): 1.8 min on 16 vCPUs (AMD EPYC).", "Together these used 2.7 vCPU-hours."]}}